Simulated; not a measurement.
{"material": "amorphous Ta₂O₅", "defect": "N in place of O", "method": "These results are calculated by density functional theory, in the hybrid HSE06 unless a key names another functional. The film is modelled by 6 periodic cells, with no surface, which were chosen from 8 for a low energy and a wide gap. First the learned potential PET-MAD-S 1.6 quenched them from the melt at about 70 K/ps, with springs to keep hot anions from pairing. r²SCAN then aged each by keeping whichever of over 100 local disturbances lowered it, and r²SCAN+rVV10 relaxed it to zero stress. Plain r²SCAN then relaxed its atoms once more. Each site is a random O atom of a cell. The film only relaxes about the defect, and isn't melted or annealed with it, so an impurity that was there during growth may be bonded otherwise. Our plane-wave PAW DFT code relaxed each charge at fixed volume and spin, first in r²SCAN (500 eV) from distorted starts and from the neighbouring charges' structures, and then in HSE06 (450 eV) from the best of those, at Γ. Spin–orbit coupling and zero-point motion are left out. Charged cells have Kumagai and Oba's correction, and vertical levels that of Gake et al., both in our own code, with the film's dielectric constants from perturbation theory in r²SCAN, at Γ in one to three of its cells.", "known_error": "In our tests, mostly on vacancies, H and main-group guests in oxides and nitrides, a site's thermodynamic level in HSE06 moved by 0.05 eV in VASP at the same structures (root mean square), by 0.2 in a cell four times as large, and by 0.2 with 60% more starts, which moved a mean of six sites by 0.1. Most hardly moved, and a few by 1 eV or more. Those starts moved HSE06's vertical levels by 0.4 eV, and formation energies in both HSE06 and r²SCAN by 0.2, apart from two sites in Si₃N₄. Where we compared them, HSE06's gaps of such cells lay from about 1.5 eV under measured ones (SiO₂ and AlN) to about 1 over (Nb₂O₅), so whether a level near an edge is in a real film's gap isn't settled.", "check_against_measurements": "In HSE06, eleven vertical levels in amorphous oxides were 0.9 eV from measured absorption, photoemission and detrapping energies (root mean square), which misses our bar of 0.6, though an absorption also has the attraction that these leave out. The error in a change was 1.2 eV, against 2.1 for predicting none. HSE06's thermodynamic levels in two silicate glasses failed against redox potentials in melts: under 80% of pairs were in order, and changes were worse than predicting none. A melt compensates each charge and these cells don't, and the errors follow the defect's charge, by about 1 eV for each unit.", "definitions": "A level is the Fermi level at which two relaxed charges are equal in energy, whatever barrier lies between them. A vertical level keeps the atoms of its first charge, and has no attraction between electron and hole. Each method's edges are its own highest filled and lowest empty levels of the same cell with nothing added. They can be tail states, and they and the film's own traps can lie on the miscoordinated atoms that a fast quench leaves. U is the level at which a charge gains an electron less that at which it loses one. It is given only at sites where every carrier is on or beside the defect, so its mean needn't be the difference of the mean levels. A carrier counts as spread if under about half of it lies in a sphere of 15 atoms' volume. So small a cell can't hold a shallow, hydrogen-like state. A state with no unpaired electron is spin-restricted. Each method has its own state of each charge, which is the lowest that it found, except that one with a spread carrier has to be 0.7 eV lower to count, and one with a carrier trapped elsewhere 0.5 eV. Charges that weren't tried can be lower, as the film itself can trap further carriers. A bond is any contact within 0.45 Å of the covalent radii's sum that no third atom bridges at over 80°. Formation energies have the Fermi level at the method's own valence edge, and exchange atoms with N₂ molecules and O₂ molecules. They leave out what the glass itself gained, where undoing the defect shows a gain. An atom's spin or share is that in its Voronoi cell.", "charges_tried": ["+1", "0", "−1"], "site": "1 of 6", "place_angstrom": [3.79, 1.83, 3.54], "bonds_of_the_O_that_was_there_in_r2scan": "Ta at 1.85, Ta at 2.00 Å", "the_host_cells_atoms_by_number_of_bonds_in_r2scan": {"O": {"2": 53, "3": 22}, "Ta": {"5": 9, "6": 20, "7": 1}}, "structure_before_relaxing_made_from_the_r2scan_host": {"lattice_angstrom": [[11.413, -0.349, -0.217], [-0.349, 11.32, 0.13], [-0.217, 0.13, 11.125]], "positions_angstrom": {"O1": [8.39, 8.03, 9.64], "O2": [5.21, 3.06, 1.51], "O3": [7.69, 10.3, 8.72], "O4": [4.25, 1.83, 8.13], "O5": [6.27, 1.08, 4.28], "O6": [5.85, 6.81, 9.1], "O7": [4.13, 5.44, 6.31], "O8": [10.69, 1.02, 4.06], "O9": [8.63, 0.53, 6.04], "O10": [5.92, 9.08, 10.5], "O11": [3.2, 9.25, 10.87], "O12": [-0.06, 3.34, 7.17], "O13": [9.57, 10.36, 0.02], "O14": [6.86, 10.73, 1.04], "O15": [0.57, 10.47, 2.25], "O16": [1.5, 1.7, 1.94], "O17": [8.65, 8.27, 1.44], "O18": [6.28, 3.87, 9.94], "O19": [6.14, 5.51, 0.68], "O20": [3.11, 7.39, 8.04], "O21": [9.28, 5.94, 2.8], "O22": [1.87, -0.03, 10.65], "O23": [9.98, 3.54, 9.46], "O24": [7.25, 4.32, 3.04], "O25": [9.88, 3.52, 2.8], "O26": [8.43, 2.85, 4.96], "O27": [4.26, 0.06, 5.82], "O28": [0.79, 9.4, 8.11], "O29": [2.76, 4.32, 2.14], "O30": [4.85, 0.27, 10.2], "O31": [7.99, 2.65, 7.74], "O32": [5.07, 8.6, 1.82], "O33": [8.62, 4.3, 0.26], "O34": [10.56, 4.83, 5.13], "O35": [10.38, 7.06, 7.51], "O36": [-0.1, 9.56, 10.89], "O37": [4.64, -0.11, 1.82], "O38": [7.36, 7.9, 7.12], "O39": [9.51, 7.58, 5.26], "O40": [2.03, 5.76, 4.74], "O41": [10.84, 8.05, 3.03], "O42": [1.51, 5.67, 7.2], "O43": [3.31, 2.27, -0.01], "O44": [3.38, 6.04, 10.67], "O45": [-0.06, 10.22, 5.11], "O46": [5.37, 9.81, 4.08], "O47": [7.79, 2.05, 1.37], "O48": [1.08, 4.5, 9.56], "O49": [0.58, 5.94, 2.25], "O50": [5.66, 3.14, 6.14], "O51": [4.26, 6.37, 3.05], "O52": [8.23, 5.36, 8.29], "O53": [10.3, 0.76, 1.53], "O54": [6.51, 0.71, 7.27], "O55": [1.75, 1.97, 8.68], "O56": [1.31, 8.18, 5.63], "O57": [0.87, 3.44, 4.14], "O58": [4.16, 7.89, 5.22], "O59": [0.0, 1.75, 10.65], "O60": [-0.08, 3.71, 1.16], "O61": [7.08, 7.5, 3.71], "O62": [2.76, 10.75, 8.67], "O63": [1.24, 7.51, 9.92], "O64": [10.34, 6.47, 0.13], "O65": [8.16, 1.45, 9.95], "O66": [2.15, 7.98, 2.87], "O67": [8.76, 9.84, 3.85], "O68": [7.89, 5.47, 5.55], "O69": [9.85, 9.88, 6.76], "O70": [5.2, 9.53, 7.87], "O71": [10.32, 0.97, 8.2], "O72": [2.59, 10.44, 4.03], "O73": [3.85, 4.58, 8.75], "O74": [2.52, 3.27, 6.22], "Ta75": [1.1, 9.34, 3.69], "Ta76": [3.37, 2.61, 1.91], "Ta77": [4.61, 0.02, 3.74], "Ta78": [1.64, 9.44, 9.86], "Ta79": [-0.04, 2.52, 2.77], "Ta80": [3.16, 1.22, 9.7], "Ta81": [8.88, 4.51, 4.22], "Ta82": [5.29, 7.96, 3.55], "Ta83": [5.01, 10.03, 0.52], "Ta84": [5.13, 5.49, 10.12], "Ta85": [-0.27, 8.85, 6.7], "Ta86": [9.63, 10.88, 5.09], "Ta87": [9.72, 8.22, -0.1], "Ta88": [4.08, 3.7, 7.03], "Ta89": [6.92, 3.82, 1.33], "Ta90": [2.92, 6.97, 6.23], "Ta91": [0.11, 2.85, 9.08], "Ta92": [0.8, 4.33, 5.88], "Ta93": [10.36, 4.92, 1.32], "Ta94": [4.39, 11.24, 7.65], "Ta95": [8.16, 3.8, 9.28], "Ta96": [2.38, 6.06, 2.94], "Ta97": [8.63, 6.63, 6.84], "Ta98": [8.56, 0.57, 0.56], "Ta99": [8.53, 0.69, 8.09], "Ta100": [6.61, 8.67, 8.83], "Ta101": [0.32, 0.05, 0.55], "Ta102": [9.0, 7.9, 3.32], "Ta103": [2.12, 6.02, 9.21], "Ta104": [7.01, 1.89, 5.72], "N105": [3.79, 1.83, 3.54]}}, "gap_in_hse06_ev": 4.85, "gap_in_r2scan_ev": 3.75, "levels": [{"charges": "+1/0", "above_valence_edge_in_hse06_ev": 2.3, "below_conduction_edge_in_hse06_ev": 2.55, "above_valence_edge_in_r2scan_ev": 1.35}, {"charges": "0/−1", "above_valence_edge_in_hse06_ev": 2.16, "below_conduction_edge_in_hse06_ev": 2.69, "above_valence_edge_in_r2scan_ev": 1.43}, {"charges": "+1/−1", "above_valence_edge_in_hse06_ev": 2.23, "below_conduction_edge_in_hse06_ev": 2.62, "above_valence_edge_in_r2scan_ev": 1.39}], "vertical_levels": [{"from_charge": "0", "to_charge": "+1", "above_valence_edge_in_hse06_ev": 0.52, "below_conduction_edge_in_hse06_ev": 4.34}, {"from_charge": "0", "to_charge": "−1", "above_valence_edge_in_hse06_ev": 3.5, "below_conduction_edge_in_hse06_ev": 1.35}, {"from_charge": "−1", "to_charge": "0", "above_valence_edge_in_hse06_ev": 0.87, "below_conduction_edge_in_hse06_ev": 3.98}], "u_by_charge_in_hse06_ev": {"0": -0.14}, "states_in_hse06": [{"charge": "+1", "unpaired_electrons": 0, "carriers": "on or beside the defect", "lowest_of_the_charges_tried_at_fermi_levels": "below 2.23 eV", "formation_energy_in_hse06_ev": 3.07, "formation_energy_in_r2scan_ev": 3.93, "correction_included_in_hse06_ev": 0.08, "bonds_of_the_added_N": "O at 1.41, Ta at 1.94, Ta at 2.00 Å", "new_bonds_between_anions": ["O37–N105 at 1.41 Å"], "other_minima": [{"uncorrected_energy_over_this_in_hse06_ev": 0.49, "unpaired_electrons": 2}], "unpaired_electrons_tried_in_either_method": [0, 2], "starts": {"HSE06": 2, "r²SCAN": 16}, "largest_force_ev_per_angstrom": 0.022, "relaxed_positions_of_atoms_that_moved_over_0.15_angstrom": {"O2": [5.16, 3.33, 1.21], "O5": [6.11, 1.14, 4.51], "O19": [6.3, 5.66, 0.61], "O27": [4.12, 0.13, 5.92], "O29": [2.85, 4.16, 2.46], "O30": [4.69, 0.39, 10.51], "O37": [4.48, -0.26, 1.97], "O43": [3.1, 2.48, -0.2], "O50": [5.71, 3.23, 6.27], "O72": [2.57, 10.41, 4.18], "Ta76": [3.4, 2.59, 1.62], "Ta77": [4.65, -0.12, 4.02], "Ta104": [7.05, 1.98, 5.84], "N105": [4.22, 1.04, 2.45]}}, {"charge": "0", "unpaired_electrons": 1, "carriers": "on or beside the defect", "formation_energy_in_hse06_ev": 5.37, "formation_energy_in_r2scan_ev": 5.28, "bonds_of_the_added_N": "Ta at 1.95, Ta at 2.06 Å", "atoms_with_most_spin": [{"atom": "N105", "spin": 0.84}], "unpaired_electrons_tried_in_either_method": [1], "starts": {"HSE06": 1, "r²SCAN": 13}, "largest_force_ev_per_angstrom": 0.016, "relaxed_positions_of_atoms_that_moved_over_0.15_angstrom": {"O16": [1.57, 1.82, 2.05], "O29": [2.76, 4.47, 2.04], "Ta76": [3.35, 2.74, 1.84]}}, {"charge": "−1", "unpaired_electrons": 0, "lowest_of_the_charges_tried_at_fermi_levels": "above 2.23 eV", "formation_energy_in_hse06_ev": 7.53, "formation_energy_in_r2scan_ev": 6.71, "correction_included_in_hse06_ev": 0.07, "bonds_of_the_added_N": "Ta at 1.84, Ta at 1.91 Å", "unpaired_electrons_tried_in_either_method": [0], "starts": {"HSE06": 1, "r²SCAN": 8}, "largest_force_ev_per_angstrom": 0.021, "relaxed_positions_of_atoms_that_moved_over_0.15_angstrom": {"O2": [5.19, 3.18, 1.41]}}]}